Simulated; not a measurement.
{"formula": "LiInGaCl5", "space_group": "C2/c", "property": "orbital make-up of the electronic states", "method": {"name": "r²SCAN+rVV10, with Löwdin's projections of the states", "program": "our DFT code", "known_error": "In our tests on 61 crystals, our DFT code and VASP agreed within 0.05 eV on a centre and 1 point on a share nine times in ten, but another choice of orbitals often changes a share by 10 to 60% of itself, and typically moves a centre by 0.1 eV, or by 0.3 for an early metal's d and 0.7 for a metal's p."}, "notes": ["Our DFT code projects the states on free atoms' orbitals, made orthogonal by Löwdin's method, and our own script averages over energy, so counts and shares are approximate.", "A shell's centre is the mean energy of the middle 80% of its filled states, over all its element's atoms, and its marks are the means around their 10% and 90% points. Its count includes its share of the bonds, so a formally empty shell has one too.", "Energies are from the valence-band top, and states are counted down to −17 eV. A shell may have gaps between its marks, so its centre is a mean and needn't be a level. Weight in a distant band can pull a mark far out, and the centre too.", "The shares of the highest filled and the lowest empty state are means over any states that are degenerate with them. Those within 0.3 eV can differ, since a flatter band nearby can outweigh that state.", "The rest of the states lies in shells that aren't named, such as most elements' outer s, or in no orbital, as between the atoms. Most metals' empty p shells aren't projected on, so their neighbours' counts and shares take in part of that weight.", "These states are calculated without spin–orbit coupling, which would split In 5p.", "The remaining notes are on the crystal's structure and ground state.", "The gap of a halide in r²SCAN+rVV10 is typically 25 to 35% too narrow, by our tests."], "structure": {"cell": {"a": 8.938, "b": 11.523, "c": 8.721, "beta": 111.6}, "sites": [["Li", "4a", 0, 0, 0], ["In", "4e", 0, 0.3116, 0.25], ["Ga", "4e", 0, 0.6771, 0.25], ["Cl", "4e", 0, 0.0693, 0.25], ["Cl", "8f", 0.1198, 0.2111, 0.6252], ["Cl", "8f", 0.177, 0.4235, 0.9438]], "relaxed_in": "r²SCAN+rVV10", "starting_structure": "a calculated one from the Alexandria database"}, "values": {"filled_shells": {"In 5s": {"electrons_per_atom": 1.9, "centre_eV": -1.67, "lower_mark_eV": -4.6, "upper_mark_eV": -0.1}, "In 5p": {"electrons_per_atom": 0.7, "centre_eV": null, "lower_mark_eV": null, "upper_mark_eV": -1.0}, "Ga 4s": {"electrons_per_atom": 0.9, "centre_eV": -9.15, "lower_mark_eV": -16.1, "upper_mark_eV": -6.7}, "Ga 4p": {"electrons_per_atom": 1.5, "centre_eV": null, "lower_mark_eV": null, "upper_mark_eV": -3.6}, "Cl 3p": {"electrons_per_atom": 5.5, "centre_eV": -2.91, "lower_mark_eV": -4.8, "upper_mark_eV": -1.7}}, "shares_within_0.3_eV_of_the_valence_band_top_percent": {"In 5s": 56, "Cl 3p": 38, "In 5p": 4, "the rest": 2}, "shares_within_0.3_eV_of_the_conduction_band_bottom_percent": {"Ga 4s": 38, "Cl 3p": 28, "In 5p": 17, "Ga 4p": 1, "the rest": 15}, "shares_of_the_highest_filled_state_percent": {"In 5s": 56, "Cl 3p": 38, "In 5p": 4, "the rest": 1}, "shares_of_the_lowest_empty_state_percent": {"Ga 4s": 36, "Cl 3p": 25, "In 5p": 16, "In 5s": 1, "Ga 4p": 1, "the rest": 21}}, "ground_state": {"method": "r²SCAN+rVV10", "program": "our DFT code", "energy_above_hull_meV_per_atom": 34, "magnetic_order": "none"}, "notes_on_the_results": {"notes": ["Part of In 5p lies far down, among the s bands, which pull its lower mark down to −15.4 eV, and can pull its centre too, which comes out at −5.02 eV, so neither is given as a value.", "Part of Ga 4p lies far down, among the s bands, which pull its lower mark down to −16.1 eV, and can pull its centre too, which comes out at −8.27 eV, so neither is given as a value."]}, "run_times": {"this_property": ["Our DFT code, r²SCAN+rVV10 single point with density of states (16 atoms, 48 k-points, 567-point k-mesh for the density of states): 68 s on 16 vCPUs (Intel Xeon)."]}}